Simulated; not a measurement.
{"series": "Responses to fields and strains: AlN with 3n Zn on cation sites and n W on cation sites, in a cell of 48 formula units, stress-free", "what_changes": "the number n", "about": "These values are gathered from the members' own records, and the series may have further members that aren't given here. A pair of members is compared in the methods that have both. The methods disagree on it if two put it in opposite orders, each by more than any stated margin, and it's otherwise too close to tell if one is within that margin. Signs are counted likewise. A percentage is null where the mean size is within the margin. Agreement between methods doesn't show that they're right.", "quantities": [{"quantity": "the wurtzite phase's static permittivity along c", "methods_and_checks": ["DFT, for one domain at 0 K, from structures that the learned potential PET-MAD proposed. Each functional has its own relaxations. Against measurements, the static permittivity of stress-free cells in r²SCAN+rVV10 had errors of −35 to +15% (9 values) in AlN and its alloys."], "members": [{"member": "n = 0 (Al48N48)", "r²SCAN+rVV10": 9.15, "r²SCAN": 9.17, "PBEsol": 9.79, "LDA": 9.53, "HSE06": 9.15}, {"member": "n = 1 (Al44Zn3WN48)", "r²SCAN+rVV10": 10.09, "r²SCAN": 10.12, "PBEsol": 10.88, "LDA": 10.61, "HSE06": 10.07}, {"member": "n = 2 (Al40Zn6W2N48)", "r²SCAN+rVV10": 11.1, "r²SCAN": 11.14, "PBEsol": 12.03, "LDA": 11.75, "HSE06": 11.01}, {"member": "n = 4 (Al32Zn12W4N48)", "note": "Its own record lists a doubt. In r²SCAN+rVV10 and r²SCAN the wurtzite phase's gap is under 0.6 eV, where a functional's error in the gap can weigh heavily on the responses.", "r²SCAN+rVV10": 11.89, "r²SCAN": 11.91, "HSE06": 11.56}], "agreement": {"margin": 0.05, "all methods": {"on_each_member's_sign": {"agree": 4, "disagree": 0}, "on_each_pair's_order": {"agree": 6, "disagree": 0}}, "r²SCAN against r²SCAN+rVV10": {"on_each_member's_sign": {"agree": 4, "disagree": 0}, "on_each_pair's_order": {"agree": 6, "disagree": 0}, "mean_difference": 0.0275, "mean_absolute_difference_as_percent_of_the_mean_size": 0.3, "mean_absolute_difference_in_changes_between_members_as_percent_of_their_mean_size": 0.8}, "HSE06 against r²SCAN+rVV10": {"on_each_member's_sign": {"agree": 4, "disagree": 0}, "on_each_pair's_order": {"agree": 6, "disagree": 0}, "mean_difference": -0.11, "mean_absolute_difference_as_percent_of_the_mean_size": 1.0, "mean_absolute_difference_in_changes_between_members_as_percent_of_their_mean_size": 11.5}, "PBEsol against r²SCAN+rVV10": {"on_each_member's_sign": {"agree": 3, "disagree": 0}, "on_each_pair's_order": {"agree": 3, "disagree": 0}, "mean_difference": 0.787, "mean_absolute_difference_as_percent_of_the_mean_size": 7.8, "mean_absolute_difference_in_changes_between_members_as_percent_of_their_mean_size": 14.9}, "LDA against r²SCAN+rVV10": {"on_each_member's_sign": {"agree": 3, "disagree": 0}, "on_each_pair's_order": {"agree": 3, "disagree": 0}, "mean_difference": 0.517, "mean_absolute_difference_as_percent_of_the_mean_size": 5.1, "mean_absolute_difference_in_changes_between_members_as_percent_of_their_mean_size": 13.8}}}, {"quantity": "the wurtzite phase's e33, in C/m²", "methods_and_checks": ["DFT, for one domain at 0 K, from structures that the learned potential PET-MAD proposed. Each functional has its own relaxations. Against measurements, the constants e of stress-free cells in r²SCAN+rVV10 had errors of −13 to +24% (14 values) in AlN and its alloys."], "members": [{"member": "n = 0 (Al48N48)", "r²SCAN+rVV10": 1.51, "r²SCAN": 1.46, "PBEsol": 1.59, "LDA": 1.64, "HSE06": 1.53}, {"member": "n = 1 (Al44Zn3WN48)", "r²SCAN+rVV10": 1.54, "r²SCAN": 1.48, "PBEsol": 1.63, "LDA": 1.72, "HSE06": 1.53}, {"member": "n = 2 (Al40Zn6W2N48)", "r²SCAN+rVV10": 1.57, "r²SCAN": 1.49, "PBEsol": 1.66, "LDA": 1.76, "HSE06": 1.54}, {"member": "n = 4 (Al32Zn12W4N48)", "note": "Its own record lists a doubt. In r²SCAN+rVV10 and r²SCAN the wurtzite phase's gap is under 0.6 eV, where a functional's error in the gap can weigh heavily on the responses.", "r²SCAN+rVV10": 1.34, "r²SCAN": 1.26, "HSE06": 1.27}], "agreement": {"margin": 0.015, "all methods": {"on_each_member's_sign": {"agree": 4, "disagree": 0}, "on_each_pair's_order": {"agree": 3, "disagree": 0, "too_close_to_tell": 3}}, "r²SCAN against r²SCAN+rVV10": {"on_each_member's_sign": {"agree": 4, "disagree": 0}, "on_each_pair's_order": {"agree": 5, "disagree": 0, "too_close_to_tell": 1}, "mean_difference": -0.0675, "mean_absolute_difference_as_percent_of_the_mean_size": 4.5, "mean_absolute_difference_in_changes_between_members_as_percent_of_their_mean_size": 15.3}, "HSE06 against r²SCAN+rVV10": {"on_each_member's_sign": {"agree": 4, "disagree": 0}, "on_each_pair's_order": {"agree": 3, "disagree": 0, "too_close_to_tell": 3}, "mean_difference": -0.0225, "mean_absolute_difference_as_percent_of_the_mean_size": 2.2, "mean_absolute_difference_in_changes_between_members_as_percent_of_their_mean_size": 40.3}, "PBEsol against r²SCAN+rVV10": {"on_each_member's_sign": {"agree": 3, "disagree": 0}, "on_each_pair's_order": {"agree": 3, "disagree": 0}, "mean_difference": 0.0867, "mean_absolute_difference_as_percent_of_the_mean_size": 5.6, "mean_absolute_difference_in_changes_between_members_as_percent_of_their_mean_size": 16.7}, "LDA against r²SCAN+rVV10": {"on_each_member's_sign": {"agree": 3, "disagree": 0}, "on_each_pair's_order": {"agree": 3, "disagree": 0}, "mean_difference": 0.167, "mean_absolute_difference_as_percent_of_the_mean_size": 10.8, "mean_absolute_difference_in_changes_between_members_as_percent_of_their_mean_size": 100.0}}}, {"quantity": "the wurtzite phase's d33 with its plane clamped, in pm/V", "methods_and_checks": ["DFT, for one domain at 0 K, from structures that the learned potential PET-MAD proposed. Each functional has its own relaxations. Against measurements, the constants d of stress-free cells in r²SCAN+rVV10 had errors of −22 to +28% (9 values) in AlN and its alloys."], "members": [{"member": "n = 0 (Al48N48)", "r²SCAN+rVV10": 3.92, "r²SCAN": 3.81, "PBEsol": 4.48, "LDA": 4.43, "HSE06": 4.02}, {"member": "n = 1 (Al44Zn3WN48)", "r²SCAN+rVV10": 4.39, "r²SCAN": 4.21, "PBEsol": 5.06, "LDA": 5.11, "HSE06": 4.41}, {"member": "n = 2 (Al40Zn6W2N48)", "r²SCAN+rVV10": 4.83, "r²SCAN": 4.6, "PBEsol": 5.56, "LDA": 5.63, "HSE06": 4.81}, {"member": "n = 4 (Al32Zn12W4N48)", "note": "Its own record lists a doubt. In r²SCAN+rVV10 and r²SCAN the wurtzite phase's gap is under 0.6 eV, where a functional's error in the gap can weigh heavily on the responses.", "r²SCAN+rVV10": 4.35, "r²SCAN": 4.11, "HSE06": 4.22}], "agreement": {"margin": 0.05, "all methods": {"on_each_member's_sign": {"agree": 4, "disagree": 0}, "on_each_pair's_order": {"agree": 5, "disagree": 0, "too_close_to_tell": 1}}, "r²SCAN against r²SCAN+rVV10": {"on_each_member's_sign": {"agree": 4, "disagree": 0}, "on_each_pair's_order": {"agree": 5, "disagree": 0, "too_close_to_tell": 1}, "mean_difference": -0.19, "mean_absolute_difference_as_percent_of_the_mean_size": 4.3, "mean_absolute_difference_in_changes_between_members_as_percent_of_their_mean_size": 15.9}, "HSE06 against r²SCAN+rVV10": {"on_each_member's_sign": {"agree": 4, "disagree": 0}, "on_each_pair's_order": {"agree": 5, "disagree": 0, "too_close_to_tell": 1}, "mean_difference": -0.0075, "mean_absolute_difference_as_percent_of_the_mean_size": 1.5, "mean_absolute_difference_in_changes_between_members_as_percent_of_their_mean_size": 26.4}, "PBEsol against r²SCAN+rVV10": {"on_each_member's_sign": {"agree": 3, "disagree": 0}, "on_each_pair's_order": {"agree": 3, "disagree": 0}, "mean_difference": 0.653, "mean_absolute_difference_as_percent_of_the_mean_size": 14.9, "mean_absolute_difference_in_changes_between_members_as_percent_of_their_mean_size": 18.7}, "LDA against r²SCAN+rVV10": {"on_each_member's_sign": {"agree": 3, "disagree": 0}, "on_each_pair's_order": {"agree": 3, "disagree": 0}, "mean_difference": 0.677, "mean_absolute_difference_as_percent_of_the_mean_size": 15.4, "mean_absolute_difference_in_changes_between_members_as_percent_of_their_mean_size": 31.9}}}, {"quantity": "the wurtzite phase's thickness coupling kt², in %", "methods_and_checks": ["DFT, for one domain at 0 K, from structures that the learned potential PET-MAD proposed. Each functional has its own relaxations. Against measurements, the coupling of stress-free cells in r²SCAN+rVV10 had errors of −4 to +94% (7 values) in AlN and its alloys."], "members": [{"member": "n = 0 (Al48N48)", "r²SCAN+rVV10": 6.8, "r²SCAN": 6.4, "PBEsol": 7.6, "LDA": 7.9, "HSE06": 7.1}, {"member": "n = 1 (Al44Zn3WN48)", "r²SCAN+rVV10": 7.0, "r²SCAN": 6.5, "PBEsol": 7.9, "LDA": 8.6, "HSE06": 7.0}, {"member": "n = 2 (Al40Zn6W2N48)", "r²SCAN+rVV10": 7.1, "r²SCAN": 6.5, "PBEsol": 8.0, "LDA": 8.7, "HSE06": 7.1}, {"member": "n = 4 (Al32Zn12W4N48)", "note": "Its own record lists a doubt. In r²SCAN+rVV10 and r²SCAN the wurtzite phase's gap is under 0.6 eV, where a functional's error in the gap can weigh heavily on the responses.", "r²SCAN+rVV10": 5.2, "r²SCAN": 4.7, "HSE06": 5.0}], "agreement": {"margin": 0.15, "all methods": {"on_each_member's_sign": {"agree": 4, "disagree": 0}, "on_each_pair's_order": {"agree": 3, "disagree": 0, "too_close_to_tell": 3}}, "r²SCAN against r²SCAN+rVV10": {"on_each_member's_sign": {"agree": 4, "disagree": 0}, "on_each_pair's_order": {"agree": 3, "disagree": 0, "too_close_to_tell": 3}, "mean_difference": -0.5, "mean_absolute_difference_as_percent_of_the_mean_size": 7.7, "mean_absolute_difference_in_changes_between_members_as_percent_of_their_mean_size": 10.2}, "HSE06 against r²SCAN+rVV10": {"on_each_member's_sign": {"agree": 4, "disagree": 0}, "on_each_pair's_order": {"agree": 3, "disagree": 0, "too_close_to_tell": 3}, "mean_difference": 0.025, "mean_absolute_difference_as_percent_of_the_mean_size": 1.9, "mean_absolute_difference_in_changes_between_members_as_percent_of_their_mean_size": 25.4}, "PBEsol against r²SCAN+rVV10": {"on_each_member's_sign": {"agree": 3, "disagree": 0}, "on_each_pair's_order": {"agree": 2, "disagree": 0, "too_close_to_tell": 1}, "mean_difference": 0.867, "mean_absolute_difference_as_percent_of_the_mean_size": 12.4, "mean_absolute_difference_in_changes_between_members_as_percent_of_their_mean_size": 33.3}, "LDA against r²SCAN+rVV10": {"on_each_member's_sign": {"agree": 3, "disagree": 0}, "on_each_pair's_order": {"agree": 2, "disagree": 0, "too_close_to_tell": 1}, "mean_difference": 1.43, "mean_absolute_difference_as_percent_of_the_mean_size": 20.6, "mean_absolute_difference_in_changes_between_members_as_percent_of_their_mean_size": 166.7}}}, {"quantity": "the wurtzite phase's C33, in GPa", "methods_and_checks": ["DFT, for one domain at 0 K, from structures that the learned potential PET-MAD proposed. Each functional has its own relaxations. Against measurements, the stiffness of stress-free cells in r²SCAN+rVV10 had errors of −16 to +14% (19 values) in AlN and its alloys."], "members": [{"member": "n = 0 (Al48N48)", "r²SCAN+rVV10": 384.0, "r²SCAN": 384.0, "PBEsol": 354.0, "LDA": 371.0, "HSE06": 381.0}, {"member": "n = 1 (Al44Zn3WN48)", "r²SCAN+rVV10": 351.0, "r²SCAN": 350.0, "PBEsol": 322.0, "LDA": 337.0, "HSE06": 347.0}, {"member": "n = 2 (Al40Zn6W2N48)", "r²SCAN+rVV10": 324.0, "r²SCAN": 324.0, "PBEsol": 298.0, "LDA": 312.0, "HSE06": 320.0}, {"member": "n = 4 (Al32Zn12W4N48)", "note": "Its own record lists a doubt. In r²SCAN+rVV10 and r²SCAN the wurtzite phase's gap is under 0.6 eV, where a functional's error in the gap can weigh heavily on the responses.", "r²SCAN+rVV10": 307.0, "r²SCAN": 306.0, "HSE06": 301.0}], "agreement": {"margin": 1.5, "all methods": {"on_each_member's_sign": {"agree": 4, "disagree": 0}, "on_each_pair's_order": {"agree": 6, "disagree": 0}}, "r²SCAN against r²SCAN+rVV10": {"on_each_member's_sign": {"agree": 4, "disagree": 0}, "on_each_pair's_order": {"agree": 6, "disagree": 0}, "mean_difference": -0.5, "mean_absolute_difference_as_percent_of_the_mean_size": 0.1, "mean_absolute_difference_in_changes_between_members_as_percent_of_their_mean_size": 1.6}, "HSE06 against r²SCAN+rVV10": {"on_each_member's_sign": {"agree": 4, "disagree": 0}, "on_each_pair's_order": {"agree": 6, "disagree": 0}, "mean_difference": -4.25, "mean_absolute_difference_as_percent_of_the_mean_size": 1.2, "mean_absolute_difference_in_changes_between_members_as_percent_of_their_mean_size": 3.5}, "PBEsol against r²SCAN+rVV10": {"on_each_member's_sign": {"agree": 3, "disagree": 0}, "on_each_pair's_order": {"agree": 3, "disagree": 0}, "mean_difference": -28.3, "mean_absolute_difference_as_percent_of_the_mean_size": 8.0, "mean_absolute_difference_in_changes_between_members_as_percent_of_their_mean_size": 6.7}, "LDA against r²SCAN+rVV10": {"on_each_member's_sign": {"agree": 3, "disagree": 0}, "on_each_pair's_order": {"agree": 3, "disagree": 0}, "mean_difference": -13.0, "mean_absolute_difference_as_percent_of_the_mean_size": 3.7, "mean_absolute_difference_in_changes_between_members_as_percent_of_their_mean_size": 3.3}}}]}